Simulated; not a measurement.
{"formula": "V5Au", "space_group": "Cmmm", "property": "magnetic ground state among collinear orders", "method": {"name": "r²SCAN", "program": "dft", "known_error": "On metals of V to Ni other than oxides and halides in our tests, it told rightly whether a magnet has a net moment or is an antiferromagnet in 82 of 96, made strong magnets' net moments 14% too large on average, and gave moments to 13 of 22 that have no magnetic order. Its competing phases and elements may have used one too. Put on one zero, their energies agreed within 0.13 meV per atom in nine of ten, but about one magnetic run in fifty ended in another state."}, "notes": ["The moments are spins alone, and a site's is that within a sphere whose radius is about 0.4 of its atom's shortest bond.", "A label such as V1 counts that element's sites, in the structure's order.", "The values with spin–orbit coupling rest on a further run, with no atom moved and the spins started along c. All the others leave it out.", "r²SCAN can give a metal moments that are too large, or that the real one lacks, and can choose the wrong order."], "caution": "Some of these results are doubtful; see the notes after them.", "values": {"magnetic_order": "antiferromagnetic", "kind_of_order_is_decided_in_this_method": true, "net_moment_μB_per_formula_unit": 0.0, "site_moments_μB": {"V1": [1.31, -1.31], "V2": [0.37, -0.37], "V3": [0.7, -0.7]}, "with_spin_orbit": {"sizes_of_spin_moments_μB": {"V": {"from": 0.36, "to": 1.3}}}, "without_it_on_the_same_k_points": {"sizes_of_spin_moments_μB": {"V": {"from": 0.36, "to": 1.32}}}, "list_of_orders": [{"order": "the ground state's order (spins opposed in all of the V2–V3 pairs at 2.46 Å, all of the V1–V3 pairs at 2.56 Å, half of the V2–V3 pairs at 2.69 Å, half of the V2–V2 pairs at 2.79 Å and none of the V1–V1 pairs at 3.10 Å)", "energy_meV_per_magnetic_atom": -5.9}, {"order": "spins opposed in half of the V2–V2 pairs at 2.79 Å and all of the V1–V1 pairs at 3.10 Å (0.3 to 1.2 μB on only 3/5 of the V)", "energy_meV_per_magnetic_atom": -3.3}, {"order": "spins opposed in all of the V2–V3 pairs at 2.46 Å, all of the V1–V3 pairs at 2.56 Å, all of the V2–V3 pairs at 2.69 Å, none of the V2–V2 pairs at 2.79 Å and none of the V1–V1 pairs at 3.10 Å", "energy_meV_per_magnetic_atom": 0}]}, "structure": {"cell": {"a": 4.364, "b": 12.425, "c": 3.112}, "sites": [["V", "2a", 0, 0, 0], ["V", "4i", 0, 0.3209, 0], ["V", "4j", 0, 0.1663, 0.5], ["Au", "2c", 0.5, 0, 0.5]], "relaxed_in": "r²SCAN", "starting_structure": "a calculated one from the Alexandria database"}, "ground_state": {"method": "r²SCAN", "program": "dft", "energy_above_hull_meV_per_atom": 30}, "notes_on_the_results": {"notes": ["By their coarse meshes of k-points, the list's energies can be several meV off.", "Spins are opposed in all of the V1–V3 pairs at 2.59 Å and in half of the V3–V3 pairs at 3.01 Å.", "This is the lowest state found from 29 collinear starts. The list's distances and energies, per magnetic atom, are from rougher runs with fewer k-points, on the structure relaxed from parallel spins. With the two compared states relaxed and with the full k-points, this state lies 8.3 meV per magnetic atom below the state that parallel spins led to. Some spins of a parallel start turned over by themselves, so there is no relaxed parallel state to compare with. The list leaves out further states, from +1.8 up. The atoms that count as magnetic here are 3/5 of the V.", "In its magnetic order, a distortion strains the crystal by up to 0.2%, which is averaged out in the structure that is given."]}}